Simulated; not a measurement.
{"title": "First ligand exchange, on 4H-SiC(0001), with one OH on each top Si atom: Si₂Cl₆ binds at O–H and loses Cl as HCl", "sort": "first ligand exchange", "process": "Steps of this sort occur in a precursor's half-cycle of atomic layer deposition. These molecules and this surface are one of many combinations that were calculated for comparison, and need not be a working process.", "equation": "O–H* + Si₂Cl₆ → O–Si(SiCl₃)Cl₂* + HCl", "notation": "A star marks what is bound to the surface. SiCl₃ is trichlorosilyl.", "surface": "4H-SiC(0001), with one OH on each top Si atom", "molecules": ["Si₂Cl₆, hexachlorodisilane (HCDS)", "HCl, hydrogen chloride"], "series": [{"series": "on several surfaces: Si₂Cl₆ binds at X–H and loses Cl as HCl", "what_changes": "the surface", "here": "4H-SiC(0001), with one OH on each top Si atom"}], "method": {"slab": "The slab was cut from the bulk crystal, with 4 bilayers and an H-capped back. The lowest bilayer and its H are held. The best arrangements from annealing with the learned potential PET-MAD-S were at most 0.01 eV lower in DFT. The cell has r²SCAN+rVV10's own lattice constants. The full, ordered layer is an idealised ending. It ends on a hexagonally stacked bilayer, which is one of this polytype's two sorts of terrace. For this record DFT relaxed all but the 36 held atoms of the slab's 132 (Si₄₈C₄₈H₂₄O₁₂), in a periodic cell of 10.65 by 10.65 Å at 120° (0.98 nm²) that is 30 Å high. Any DFT that went into making the slab beforehand, as for its lattice constants, was done in our DFT code, another plane-wave PAW code.", "dft": "Plane-wave PAW DFT in VASP 6.6.1, with a cutoff of 500 eV, the Γ point alone, Gaussian smearing of 0.01 eV and a dipole correction. Each gas is one molecule in a box, at the same cutoff. The PAW datasets are VASP's C_GW_new, Cl_h, H_GW, O_GW_new and Si, whose projectors are applied in real space on slabs. Structures were converged on r²SCAN+rVV10's own forces, to 0.03 eV/Å unless a doubt says otherwise, by our optimiser, in which a learned potential only chooses the next point. Each energy is then a single point from a fresh start, with its total moment held at a whole number. Where a closed shell on a slab had orbitals that polarise easily, or a narrow gap, a start with opposed moments was tried too, and a triplet if that won, if the gap was narrow or, in r²SCAN+rVV10, if one atom had filled and empty levels close together. A molecule with a small gap was tried at other total moments. Other methods began from r²SCAN+rVV10's moments, and on a slab kept an open shell's total. The lowest state is given, and that search can miss a lower one. The values in HSE06-D3(BJ), rev-vdW-DF2 and RPBE are such single points on r²SCAN+rVV10's structures, and not those methods' own minima or saddles. RPBE has no dispersion term, so can put a state that dispersion binds, as it does a large adsorbed molecule, far too high. Short launches in RPBE start each run, seed its spins, and print the charges of r²SCAN+rVV10's orbitals, which they then hold still. Their energies and forces, of which VASP can warn, aren't used.", "search": "Paths were searched with the potential PET-MAD (PET-MAD-S 1.6, learned from r²SCAN without spin), with D3(BJ) added. From 6 choices of reacting atoms it relaxed 212 poses with the bonds half made, tried to climb from 33 of them to saddles, and drove the bonds from 20 other starts, and found 8 paths, repeats included. The choices were of these sorts: at an OH bonded to one Si, with that group's own hydrogen; at an OH bonded to one Si, whose proton is passed on by an OH bonded to one Si. A second learned potential made 174 further searches for saddles and relaxed 200 poses of the adsorbed gas. 6 of the lowest paths were then tried in DFT. The record gives one that runs downhill from the gas if there is one, and otherwise the lowest, preferring those without side reactions. Each saddle has a negative curvature in DFT, and was followed down on both sides. A lower path, or another reaction altogether, may exist. Any barrier between the gas and the path's start wasn't searched for in DFT.", "clusters": "A value “on a cluster” is the slab's in HSE06-D3(BJ), plus the named method's less HSE06-D3(BJ)'s on CH8Cl6O2Si4, which is cut from each structure around the reacting atoms, with H on its 6 cut bonds. A gas is its own cluster. Those runs are PySCF's, all-electron and scalar-relativistic (X2C), with density fitting and no counterpoise correction. The functionals are in x2c-TZVPPall with added diffuse functions, and the VV10 and rVV10 terms are evaluated on densities that were converged without them. Whatever the cluster leaves out, such as most of a molecule's binding by dispersion, stays the hybrid's. As a test of the cut, the change from r²SCAN+rVV10 to HSE06-D3(BJ) in the barrier differs by 0.05 eV between cluster and slab, or 3% of that value. In six other cases, ωB97M-V's values on a cluster lay a mean 0.07 eV (6%) from its values on the whole slab in our DFT code, mostly binding more, and 0.19 eV (25%) for one adsorption.", "zero_point_terms": "They are harmonic, from the vibrations of 14 atoms at and around the reacting bonds, with all the others held. Each is for r²SCAN+rVV10's own states, and needn't suit a method whose value is between others. DFT's are from central differences of 0.03 Å, which soften the turning of an X–H, so that a free H₂'s or HF's reads up to about 200i cm⁻¹. "}, "known_errors": ["This sort of step missed our check against measurements. Against 4 measured apparent activation energies, of silanes with silica's OH and of water with Al–CH₃, with zero-point terms added, r²SCAN+rVV10 was off by 0.27 eV on average (31% of their mean size), and too low in 2. On the same structures the error was 0.26 eV (30%) in HSE06-D3(BJ), 0.28 eV (33%) in rev-vdW-DF2, 0.48 eV (56%) in RPBE. Of 5 differences over 0.3 eV between those cases, r²SCAN+rVV10 had the right sign in 3, and was off by 0.45 eV (55%) on average. One reference was measured in supercritical CO₂, and one is our slope through two measured rates. No barrier of a metal precursor, or on a nitride, was checked. As a rough test of energies, one molecule's ligand exchanges in r²SCAN+rVV10 released this share of a whole cycle's measured heat, which includes the film's condensation: 72% for Al₂O₃. These checks, and any counts of repeated searches, are from calculations in our DFT code, another code. On our DFT code's structures for 81 cases, VASP's barriers and energies differed from that code's by a mean 0.016 eV in r²SCAN+rVV10 (1.4% of their mean size), by 0.009 eV or less in HSE06-D3(BJ) and RPBE (under 1%), and by 0.031 eV in rev-vdW-DF2 (3%). In the 38 quickest of 64 cases that were repeated whole, r²SCAN+rVV10's values differed by a median 0.013 eV (1%). But three of those searches ended with another path or site, and had values up to fourfold, or 1.5 eV, apart.", "In 97 random steps of this kind, searched with one potential, a second search with twice the tries found a path more than 0.1 eV lower, or one with no barrier, in 16, where barriers averaged 0.9 eV. Three slower ones hadn't ended, and neither search can find a mechanism that wasn't among its routes.", "In our DFT code, a finer k-mesh moved barriers and reaction energies by under 0.01 eV on average (under 1%), and by 0.17 eV at most.", "Energies are electronic ones, extrapolated to no smearing, with no zero-point, thermal or entropy terms and no spin–orbit coupling. They hold for this slab and coverage, and the slab's size wasn't varied for this case."], "reacting_bonds": {"site_and_mechanism": "at an OH bonded to one Si, whose proton is passed on by an OH bonded to one Si", "bonds_to_form": ["H124–Cl138", "Si133–O113", "H114–O123"], "bonds_to_break": ["O123–H124", "Si133–Cl138", "O113–H114"]}, "outcome": "Two saddles were found on the path.", "values": [{"quantity": "barrier", "definition": "The energy of saddle 1 less that of the path's start. It's the path's largest rise from a minimum to a later saddle. In RPBE, another of the path's saddles or minima gives a larger value, which is the one given.", "eV": {"r²SCAN+rVV10": 1.76, "HSE06-D3(BJ)": 1.75, "rev-vdW-DF2": 1.62, "RPBE": 2.53, "ωB97M-V on a cluster": 1.74}, "agreement": "The slab's 3 methods with dispersion span 0.14 eV, or 8% of r²SCAN+rVV10's value.", "zero_point_term_to_add_eV": {"r²SCAN+rVV10": -0.01}}, {"quantity": "saddle's energy from the gas", "definition": "The energy of saddle 1 less that of the reactants apart. It's negative where the saddle lies below the gas's level. In RPBE, another of the path's saddles or minima gives a larger value, which is the one given.", "eV": {"r²SCAN+rVV10": 1.23, "HSE06-D3(BJ)": 1.13, "rev-vdW-DF2": 1.15, "RPBE": 2.88, "ωB97M-V on a cluster": 1.13}, "agreement": "The slab's 3 methods with dispersion agree on the sign, and span 0.10 eV, or 8% of r²SCAN+rVV10's value. RPBE, without dispersion, has the same sign as r²SCAN+rVV10.", "zero_point_term_to_add_eV": {"r²SCAN+rVV10": 0.0}}, {"quantity": "reverse barrier", "definition": "The energy of saddle 1 less that of the path's end. It's the largest such rise on the way back from the path's end. In RPBE, another of the path's saddles or minima gives a larger value, which is the one given.", "eV": {"r²SCAN+rVV10": 1.64, "HSE06-D3(BJ)": 1.63, "rev-vdW-DF2": 1.42, "RPBE": 1.48, "ωB97M-V on a cluster": 1.67}, "agreement": "The slab's 3 methods with dispersion span 0.22 eV, or 13% of r²SCAN+rVV10's value.", "zero_point_term_to_add_eV": {"r²SCAN+rVV10": 0.07}}, {"quantity": "largest rise", "definition": "Each method's own largest rise from one state to a later one, between the reactants and the products, among the states that it calculated. In r²SCAN+rVV10 it's from the path's start to saddle 1.", "eV": {"r²SCAN+rVV10": 1.76, "HSE06-D3(BJ)": 1.75, "rev-vdW-DF2": 1.62, "RPBE": 2.88, "ωB97M-V on a cluster": 1.74}, "agreement": "The slab's 3 methods with dispersion span 0.14 eV, or 8% of r²SCAN+rVV10's value.", "zero_point_term_to_add_eV": {"r²SCAN+rVV10": -0.01}}, {"quantity": "adsorption energy", "definition": "The energy of the path's start less that of the reactants apart. It's negative where the gas binds, before it reacts. Places near the reacting sites were searched, and DFT also began from the lowest pose of a separate search over the whole face.", "eV": {"r²SCAN+rVV10": -0.53, "HSE06-D3(BJ)": -0.62, "rev-vdW-DF2": -0.47, "RPBE": 0.36, "ωB97M-V on a cluster": -0.61}, "agreement": "The slab's 3 methods with dispersion agree on the sign, and span 0.15 eV, or 28% of r²SCAN+rVV10's value. RPBE, without dispersion, has the opposite sign to r²SCAN+rVV10.", "zero_point_term_to_add_eV": {"r²SCAN+rVV10": 0.01}}, {"quantity": "reaction energy", "definition": "The energy of the products apart less that of the reactants apart. It's negative where the step releases energy. The surface after was relaxed from this path's end, and may not be in its lowest form.", "eV": {"r²SCAN+rVV10": -0.16, "HSE06-D3(BJ)": -0.28, "rev-vdW-DF2": -0.05, "RPBE": 1.18, "ωB97M-V on a cluster": -0.32}, "agreement": "The slab's 3 methods with dispersion agree on the sign, and span 0.23 eV, or 144% of r²SCAN+rVV10's value. RPBE, without dispersion, has the opposite sign to r²SCAN+rVV10.", "zero_point_term_to_add_eV": {"r²SCAN+rVV10": -0.12}}, {"quantity": "reaction energy to the lowest product found", "definition": "The same equation's energy, to the lowest product of a separate search over sites and conformers, which a learned potential proposed and DFT relaxed. No path to that product was calculated. This case's series take this value. Its route or site, before it relaxed: at an OH bonded to one Si, with that group's own hydrogen. In it O113 is bonded to Si133 and Si87; Si133 is bonded to O113, Cl140, Cl138 and Si135.", "eV": {"r²SCAN+rVV10": -0.29, "HSE06-D3(BJ)": -0.41, "rev-vdW-DF2": -0.2, "RPBE": 1.04}, "agreement": "The slab's 3 methods with dispersion agree on the sign, and span 0.21 eV, or 72% of r²SCAN+rVV10's value. RPBE, without dispersion, has the opposite sign to r²SCAN+rVV10."}, {"quantity": "reaction energy before anything leaves", "definition": "The energy of the path's end less that of the reactants apart.", "eV": {"r²SCAN+rVV10": -0.41, "HSE06-D3(BJ)": -0.51, "rev-vdW-DF2": -0.27, "RPBE": 1.4, "ωB97M-V on a cluster": -0.54}, "agreement": "The slab's 3 methods with dispersion agree on the sign, and span 0.24 eV, or 59% of r²SCAN+rVV10's value. RPBE, without dispersion, has the opposite sign to r²SCAN+rVV10.", "zero_point_term_to_add_eV": {"r²SCAN+rVV10": -0.07}}, {"quantity": "desorption energy of what leaves", "definition": "The energy of the products apart less that of the path's end. It includes the surface's relaxation afterwards, and no barrier to it was searched for.", "eV": {"r²SCAN+rVV10": 0.25, "HSE06-D3(BJ)": 0.23, "rev-vdW-DF2": 0.22, "RPBE": -0.22, "ωB97M-V on a cluster": 0.21}, "agreement": "The slab's 3 methods with dispersion agree on the sign, and span 0.03 eV, or 12% of r²SCAN+rVV10's value. RPBE, without dispersion, has the opposite sign to r²SCAN+rVV10.", "zero_point_term_to_add_eV": {"r²SCAN+rVV10": -0.05}}], "rate_constants": {"about": "log₁₀ of rates in s⁻¹ over one saddle at one site, by harmonic transition-state theory. Each takes its method's energies, and r²SCAN+rVV10's quantum vibrations of the atoms that the zero-point terms cover, with those under 50 cm⁻¹ raised to that. The spread is that of the methods with dispersion. It isn't the whole error, since tunnelling, other paths, anharmonic motion and the other atoms' entropy are left out. None is given where a barrier is too low for the theory, or from a molecule that the method binds by under 3kT. They haven't been checked against measurements, and aren't rates of growth or etching.", "tables": [{"of": "From the gas over saddle 1. It's for a free site and an ideal gas at 1 Torr, and holds while adsorbed molecules mostly desorb again. None is given where they would mostly fill the site. In RPBE another saddle or minimum gives a larger rise, so there the step is probably slower.", "rates": [{"celsius": 100, "log10_per_second": {"r²SCAN+rVV10": -18.1, "HSE06-D3(BJ)": -16.7, "rev-vdW-DF2": -17.0, "RPBE": -38.3, "ωB97M-V on a cluster": -16.8}, "spread_in_decades": 1.4}, {"celsius": 200, "log10_per_second": {"r²SCAN+rVV10": -14.5, "HSE06-D3(BJ)": -13.3, "rev-vdW-DF2": -13.6, "RPBE": -30.4, "ωB97M-V on a cluster": -13.4}, "spread_in_decades": 1.2}, {"celsius": 300, "log10_per_second": {"r²SCAN+rVV10": -12.0, "HSE06-D3(BJ)": -11.1, "rev-vdW-DF2": -11.4, "RPBE": -25.2, "ωB97M-V on a cluster": -11.2}, "spread_in_decades": 0.9}, {"celsius": 400, "log10_per_second": {"r²SCAN+rVV10": -10.3, "HSE06-D3(BJ)": -9.6, "rev-vdW-DF2": -9.7, "RPBE": -21.5, "ωB97M-V on a cluster": -9.6}, "spread_in_decades": 0.7}]}, {"of": "From the path's start over saddle 1. The molecule can desorb instead, so this doesn't rank gases by how readily they react. In RPBE another saddle or minimum gives a larger rise, so there the step is probably slower.", "rates": [{"celsius": 100, "log10_per_second": {"r²SCAN+rVV10": -12.2, "HSE06-D3(BJ)": -12.0, "rev-vdW-DF2": -10.3, "RPBE": null, "ωB97M-V on a cluster": -11.9}, "spread_in_decades": 1.9}, {"celsius": 200, "log10_per_second": {"r²SCAN+rVV10": -7.2, "HSE06-D3(BJ)": -7.1, "rev-vdW-DF2": -5.7, "RPBE": null, "ωB97M-V on a cluster": -7.0}, "spread_in_decades": 1.5}, {"celsius": 300, "log10_per_second": {"r²SCAN+rVV10": -4.0, "HSE06-D3(BJ)": -3.9, "rev-vdW-DF2": -2.8, "RPBE": null, "ωB97M-V on a cluster": -3.8}, "spread_in_decades": 1.2}, {"celsius": 400, "log10_per_second": {"r²SCAN+rVV10": -1.7, "HSE06-D3(BJ)": -1.6, "rev-vdW-DF2": -0.7, "RPBE": null, "ωB97M-V on a cluster": -1.6}, "spread_in_decades": 1.0}]}, {"of": "Backwards from the path's end over saddle 1. The molecule can desorb instead, so this doesn't rank gases by how readily they react. In RPBE another saddle or minimum gives a larger rise, so there the step is probably slower.", "rates": [{"celsius": 100, "log10_per_second": {"r²SCAN+rVV10": -11.5, "HSE06-D3(BJ)": -11.4, "rev-vdW-DF2": -8.5, "RPBE": null, "ωB97M-V on a cluster": -11.9}, "spread_in_decades": 3.4}, {"celsius": 200, "log10_per_second": {"r²SCAN+rVV10": -6.7, "HSE06-D3(BJ)": -6.6, "rev-vdW-DF2": -4.3, "RPBE": null, "ωB97M-V on a cluster": -7.0}, "spread_in_decades": 2.7}, {"celsius": 300, "log10_per_second": {"r²SCAN+rVV10": -3.6, "HSE06-D3(BJ)": -3.5, "rev-vdW-DF2": -1.6, "RPBE": null, "ωB97M-V on a cluster": -3.8}, "spread_in_decades": 2.2}, {"celsius": 400, "log10_per_second": {"r²SCAN+rVV10": -1.4, "HSE06-D3(BJ)": -1.3, "rev-vdW-DF2": null, "RPBE": null, "ωB97M-V on a cluster": null}}]}]}, "notes": ["HSE06-D3(BJ)'s exact exchange is on VASP's coarser grid (PRECFOCK = Fast). "], "states": {"about": "All of these are r²SCAN+rVV10's, unless a key names another method. An atom's number is its place in the cell, and a bonded neighbour is any atom within about 1.3 times the sum of the covalent radii, which at a saddle can be a mere contact. Energies count from the surface before the step, with any arriving gas far away. An imaginary wavenumber is from DFT's curvature along a direction that the optimiser's model gave, so its size is roughly a lower limit. Stiff vibrations are the harmonic ones above 1300 cm⁻¹, of the atoms around the reacting bonds alone. A slab's gap and edges are those of the whole thin slab at its k-points, surface states and underside included, so they aren't the material's own. Where a molecule has no bound empty level, its LUMO is a state of its box. The dipole is the whole cell's, and is positive where its positive end is on top. Bader's charges are from VASP's smooth valence density, in basins that critic2 found, and in tests lay up to 0.23 e from those of our DFT code (about 6% of Si's, and 10% of H's). Bader's charges are left out where their basins were doubtful, and on a slab with covalent bonds between like atoms, where their signs can mislead. Hirshfeld's are on another scale, and are usually several times smaller. ", "in_order": [{"state": "the surface before the step", "is": "a minimum", "lengths_Å": {"H114–O123": 2.14, "O123–H124": 0.97, "O113–H114": 0.97}, "stiff_vibrations_per_cm": [3642, 3655], "bonded_neighbours_Å": {"O113": "H114 0.97, Si87 1.65", "H114": "O113 0.97", "O123": "H124 0.97, Si92 1.65", "H124": "O123 0.97"}, "bader_charges_e": {"O113": -1.48, "H114": 0.67, "O123": -1.48, "H124": 0.67}, "hirshfeld_charges_e": {"O113": -0.27, "H114": 0.14, "O123": -0.27, "H124": 0.14}, "gap_eV": {"r²SCAN+rVV10": 2.78, "HSE06-D3(BJ)": 3.38}, "band_edges_from_the_vacuum_eV": {"r²SCAN+rVV10": {"highest_filled": -5.8, "lowest_empty": -3.02}, "HSE06-D3(BJ)": {"highest_filled": -6.31, "lowest_empty": -2.92}}, "dipole_e_Å": -0.87}, {"state": "the arriving gas", "is": "a molecule of Si₂Cl₆", "lengths_Å": {"Si133–Cl138": 2.03}, "bonded_neighbours_Å": {"Si133": "Cl140 2.03, Cl138 2.03, Cl139 2.03, Si135 2.33", "Cl138": "Si133 2.03"}, "hirshfeld_charges_e": {"Si133": 0.26, "Cl138": -0.09}, "homo_lumo_gap_eV": {"r²SCAN+rVV10": 6.09, "HSE06-D3(BJ)": 6.83}}, {"state": "the path's start", "is": "a minimum", "energy_eV": -0.53, "lengths_Å": {"H124–Cl138": 3.54, "Si133–O113": 3.9, "H114–O123": 2.14, "O123–H124": 0.97, "Si133–Cl138": 2.03, "O113–H114": 0.97}, "stiff_vibrations_per_cm": [3632, 3652], "bonded_neighbours_Å": {"O113": "H114 0.97, Si87 1.65", "H114": "O113 0.97", "O123": "H124 0.97, Si92 1.65", "H124": "O123 0.97", "Si133": "Cl139 2.03, Cl140 2.03, Cl138 2.03, Si135 2.36", "Cl138": "Si133 2.03"}, "bader_charges_e": {"O113": -1.48, "H114": 0.67, "O123": -1.48, "H124": 0.67, "Si133": 2.2, "Cl138": -0.72, "sum over the atoms from the gas": 0.03}, "hirshfeld_charges_e": {"O113": -0.27, "H114": 0.12, "O123": -0.27, "H124": 0.14, "Si133": 0.27, "Cl138": -0.05}, "gap_eV": {"r²SCAN+rVV10": 2.78, "HSE06-D3(BJ)": 3.38}, "dipole_e_Å": -0.84}, {"state": "saddle 1", "is": "a saddle", "energy_eV": 1.23, "lengths_Å": {"H124–Cl138": 2.52, "Si133–O113": 2.28, "H114–O123": 1.67, "O123–H124": 0.97, "Si133–Cl138": 2.13, "O113–H114": 1.01}, "angles_deg": {"O123–H124–Cl138": 104, "Si133–Cl138–H124": 115, "Cl138–Si133–O113": 87, "H114–O113–Si133": 91, "H124–O123–H114": 113, "O113–H114–O123": 167}, "stiff_vibrations_per_cm": [1406, 2996, 3648], "bonded_neighbours_Å": {"H114": "O113 1.01", "O123": "H124 0.97, Si92 1.65", "H124": "O123 0.97", "Si133": "Cl139 2.07, Cl138 2.13, Cl140 2.13, O113 2.28, Si135 2.37", "Cl138": "Si133 2.13"}, "bader_charges_e": {"O113": -1.5, "H114": 0.68, "O123": -1.48, "H124": 0.68, "Si133": 2.2, "Cl138": -0.71}, "hirshfeld_charges_e": {"O113": -0.24, "H114": 0.1, "O123": -0.24, "H124": 0.13, "Si133": 0.32, "Cl138": -0.1}, "gap_eV": {"r²SCAN+rVV10": 2.75, "HSE06-D3(BJ)": 3.36}, "dipole_e_Å": -1.31}, {"state": "intermediate 1", "is": "a minimum", "energy_eV": 1.01, "lengths_Å": {"H124–Cl138": 2.28, "Si133–O113": 1.82, "H114–O123": 1.41, "O123–H124": 0.98, "Si133–Cl138": 2.23, "O113–H114": 1.08}}, {"state": "saddle 2", "is": "a saddle", "energy_eV": 1.01, "lengths_Å": {"H124–Cl138": 2.24, "Si133–O113": 1.81, "H114–O123": 1.35, "O123–H124": 0.98, "Si133–Cl138": 2.24, "O113–H114": 1.11}, "angles_deg": {"O123–H124–Cl138": 117, "Si133–Cl138–H124": 99, "Cl138–Si133–O113": 98, "H114–O113–Si133": 98, "H124–O123–H114": 108, "O113–H114–O123": 174}, "stiff_vibrations_per_cm": [1433, 1664, 3521], "bonded_neighbours_Å": {"H114": "O113 1.11", "O123": "H124 0.98, Si92 1.67", "H124": "O123 0.98", "Si133": "O113 1.81, Cl139 2.09, Cl140 2.21, Cl138 2.24, Si135 2.37", "Cl138": "Si133 2.24"}, "bader_charges_e": {"O113": -1.56, "H114": 0.67, "O123": -1.46, "H124": 0.69, "Si133": 2.3, "Cl138": -0.72}, "hirshfeld_charges_e": {"O113": -0.21, "H114": 0.1, "O123": -0.2, "H124": 0.14, "Si133": 0.31, "Cl138": -0.15}, "gap_eV": {"r²SCAN+rVV10": 2.75, "HSE06-D3(BJ)": 3.36}, "dipole_e_Å": -1.61}, {"state": "the path's end", "is": "a minimum", "energy_eV": -0.41, "lengths_Å": {"H124–Cl138": 1.29, "Si133–O113": 1.61, "H114–O123": 0.97, "O123–H124": 2.05, "Si133–Cl138": 4.68, "O113–H114": 3.51}, "stiff_vibrations_per_cm": [2770, 3638], "bonded_neighbours_Å": {"O113": "Si133 1.61, Si87 1.66", "H114": "O123 0.97", "O123": "H114 0.97, Si92 1.66", "H124": "Cl138 1.29", "Si133": "O113 1.61, Cl139 2.05, Cl140 2.06, Si135 2.36", "Cl138": "H124 1.29"}, "bader_charges_e": {"O113": -1.63, "H114": 0.66, "O123": -1.47, "H124": 0.35, "Si133": 2.33, "Cl138": -0.35}, "hirshfeld_charges_e": {"O113": -0.28, "H114": 0.12, "O123": -0.26, "H124": 0.08, "Si133": 0.35, "Cl138": -0.09}, "gap_eV": {"r²SCAN+rVV10": 2.77, "HSE06-D3(BJ)": 3.38}, "dipole_e_Å": -1.3}, {"state": "the surface after the step", "is": "a minimum", "lengths_Å": {"Si133–O113": 1.61, "H114–O123": 0.97, "O113–H114": 3.48}, "stiff_vibrations_per_cm": [3699], "bonded_neighbours_Å": {"O113": "Si133 1.61, Si87 1.66", "H114": "O123 0.97", "O123": "H114 0.97, Si92 1.65", "Si133": "O113 1.61, Cl139 2.05, Cl140 2.06, Si135 2.35"}, "bader_charges_e": {"O113": -1.63, "H114": 0.67, "O123": -1.48, "Si133": 2.42}, "hirshfeld_charges_e": {"O113": -0.28, "H114": 0.12, "O123": -0.26, "Si133": 0.35}, "gap_eV": {"r²SCAN+rVV10": 2.77, "HSE06-D3(BJ)": 3.38}, "band_edges_from_the_vacuum_eV": {"r²SCAN+rVV10": {"highest_filled": -6.44, "lowest_empty": -3.67}, "HSE06-D3(BJ)": {"highest_filled": -6.96, "lowest_empty": -3.58}}, "dipole_e_Å": -1.22}, {"state": "the leaving gas", "is": "a molecule of HCl", "lengths_Å": {"H124–Cl138": 1.28}, "stiff_vibrations_per_cm": [2976], "bonded_neighbours_Å": {"H124": "Cl138 1.28", "Cl138": "H124 1.28"}, "bader_charges_e": {"H124": 0.29, "Cl138": -0.29}, "hirshfeld_charges_e": {"H124": 0.11, "Cl138": -0.11}, "homo_lumo_gap_eV": {"r²SCAN+rVV10": 7.8, "HSE06-D3(BJ)": 8.31}}]}, "structures": {"about": "Positions in Å of the reacting groups and the atoms that hold them, with the vacuum along +z. The slab is periodic in its plane, so two bonded atoms may be printed a cell apart. The minima and saddles are r²SCAN+rVV10's."}, "run_times": ["search for the step's paths with the learned potential PET-MAD and D3(BJ) (140 atoms): 10,281 s on 16 vCPUs (AMD EPYC).", "first guesses at the step's saddles with the learned potential PET-MAD and D3(BJ) (140 atoms): 652 s on 16 vCPUs (AMD EPYC).", "searches for saddles and their ends with a learned potential, and not DFT, 3 runs (140 atoms): 34 to 345 s each on one shared H100.", "relaxations with a learned potential, and not DFT, 2 runs (138 to 140 atoms): 22 to 52 s each on one shared H100.", "checks of the proposed structures with the learned potential PET-MAD and D3(BJ), 2 runs (140 atoms): 36 to 770 s each on 8 vCPUs (AMD EPYC).", "search for the lowest product with the learned potential PET-MAD and D3(BJ) (140 atoms): 496 s on 16 vCPUs (Intel Xeon).", "single points of a molecule or a capped cluster in HSE06-D3(BJ), ωB97M-V, r²SCAN+rVV10, in a triple-zeta basis, in PySCF, 3 runs (2 to 13 atoms): 7 to 69 s each on 8 vCPUs (AMD EPYC).", "single points of a molecule or a capped cluster in HSE06-D3(BJ), ωB97M-V, r²SCAN+rVV10, in a triple-zeta basis, in PySCF, 5 runs (19 to 21 atoms): 203 to 236 s each on 16 vCPUs (AMD EPYC)."]}